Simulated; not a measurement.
{"property": "how strain changes a hop's barrier", "host": "zinc-blende GaP", "formula": "GaP", "defect": "an interstitial N", "symbol": "N_i", "method": "Plane-wave PAW DFT, in a supercell of 256 sites with one k-point away from Γ, Gaussian smearing of 0.01 eV and no symmetry, at 0 K and without vibrations, dispersion or spin–orbit coupling. The starts are the lowest form and the highest saddle of the lowest path for long-range travel that a search with elastic bands had found in r²SCAN, without strain and with an older build. r²SCAN relaxed the atoms to 0.005 eV/Å without strain, and to 0.01 at each strain of the series. The saddle, to twice those forces, came from a minimum-mode search that tested its curvature and order once but not its ends, and was mostly followed by relaxations across that mode and our own Newton steps along it. HSE06 and PBEsol each moved the atoms again, without strain. Each method has its own lattice and elastic constants, and its cutoff's middle is 570 eV in r²SCAN, 510 eV in HSE06 and 510 eV in PBEsol. Each relaxed cell was searched for lower electronic states. A strained one starts from the unstrained structure and magnetic order, so another form may come lower under strain. Dipoles come from the stress less the perfect supercell's, averaged over the defect's own symmetry. Charged formation energies have Kumagai and Oba's correction, with r²SCAN's static permittivity and its slope in the strain. Their dipoles take the band edge's own slope, in place of the program's estimated offset. A barrier is a plain difference of energies.", "known_error": "This kind missed its check against measurements. The main methods missed five measured migration volumes, all small, by 93% of their mean size on average. Only one was in a host with a gap, germanium, where r²SCAN has the right sign but over twice the size. No saddle's anisotropy was checked. A migration volume can depend on the supercell's size, mostly in oxides and Ge. In r²SCAN a larger supercell changed 13 of 77 migration volumes by over 10% and 0.5 Å³, with a median of 19% among those. Ten of them were among the 32 in oxides, and two among the five in Ge.", "definitions": "Strain and stress are positive in tension. The conventional cell's a lies along x and its b in the plane of x and y, and tensors are listed as xx, yy, zz, yz, xz and xy. The elastic dipole is minus the formation energy's slope in the strain, with the atoms' chemical potentials fixed. The relaxation volume is that energy's slope in the pressure, where 1 Å³ is 6.24 meV/GPa. It's the crystal's change of volume at a fixed number of sites. An atom's listed neighbours are only its nearest, and may leave out bonds that are over about a tenth longer. A charged defect's values depend on where its electrons go, and have the Fermi level tied to the valence band's top unless they name the conduction band. Where a strain splits either edge, dipoles and slopes take its mean. The barrier is the saddle's energy over the lowest form's, which needn't lie beside it, and leaves out the defect's formation. The migration dipole is the saddle's less the mean over the lowest form's orientations, and a positive migration volume means that pressure raises the barrier. Under biaxial strain the crystal is a film on the named plane with a free face, and under uniaxial stress a bar along the named direction with free sides, both by linear elasticity. Slopes are for the printed orientation under each equivalent plane or direction. The series takes at each sign the one that lowers the energy most, as if the defect could turn, and does so for the form and the saddle separately, so it gives the easiest copy of this hop, which needn't be enough for long-range travel. The barrier's slopes hold only while a strain splits the lowest form's orientations by less than kT.", "notes": ["This charge needn't be the stable one at a given Fermi level.", "The series changes the barrier by more than the margin at which the search met another form. No such rival was strained, so at the larger strains this needn't be the barrier to travel."], "host_crystal": {"space_group": "F-43m", "a_b_c_Å": {"r²SCAN": [5.452, 5.452, 5.452], "HSE06": [5.465, 5.465, 5.465], "PBEsol": [5.438, 5.438, 5.438]}, "volume_per_atom_Å3": {"r²SCAN": 20.26, "HSE06": 20.4, "PBEsol": 20.1}, "bulk_modulus_GPa": {"r²SCAN": 88, "HSE06": 88, "PBEsol": 85}, "elastic_constants_in_r²SCAN_GPa": {"C11": 142, "C12": 61, "C44": 73}, "band_gap_eV": {"r²SCAN": 1.85, "HSE06": 2.27, "PBEsol": 1.46}, "gap_under_pressure_meV_per_GPa": {"r²SCAN": -19.1, "HSE06": -19.7, "PBEsol": -21.2}}, "lowest_form": {"charge": -1, "net_spin_μB": 0, "structure_in_r²SCAN": {"point_group_within_0.04_Å": "m", "in_words": "One N lies between the sites, with 1 P at 1.67 Å and 2 Ga at 1.86 to 1.93 Å. One P has 1 N at 1.67 Å, 2 Ga at 2.27 Å and 1 Ga at 2.49 Å, and lies 0.67 Å from a site of P, which in the perfect crystal has 4 neighbours at a mean 2.36 Å.", "nearest_atoms_Å": ["P 0.18 0.80 -0.18", "N -0.18 -0.80 0.18", "Ga -1.44 -1.33 1.44", "Ga 1.14 -1.29 -1.14", "Ga -1.52 1.83 -1.27", "Ga 1.27 1.83 1.52"]}, "Bader_charges_and_volumes_in_r²SCAN": "N -1.83 e and 15.9 Å³; P +0.18 e and 20.1 Å³; the perfect host's Ga +0.92 e and 14.7 Å³; the perfect host's P -0.92 e and 25.8 Å³", "elastic_dipole_eV": {"r²SCAN": [2.9, 11.0, 2.9, -0.3, 0.7, 0.3], "HSE06": [2.3, 11.7, 2.3, 0.4, 1.6, -0.4], "PBEsol": [1.5, 11.2, 1.5, 1.0, 1.8, -1.0]}, "relaxation_volume_Å3": {"r²SCAN": 10.2, "HSE06": 9.9, "PBEsol": 8.9}, "relaxation_volume_with_the_Fermi_level_at_the_conduction_band_Å3": {"r²SCAN": 13.3, "HSE06": 13.1, "PBEsol": 12.3}}, "saddle": {"charge": -1, "net_spin_μB": 0, "structure_in_r²SCAN": {"point_group_within_0.04_Å": "mm2", "in_words": "One N lies between the sites, with 1 Ga at 1.80 Å and 2 P at 1.95 Å. The host's other largest moves are Ga by 0.51 Å.", "nearest_atoms_Å": ["N 0.00 0.00 0.00", "Ga 0.00 0.00 1.80", "P 1.37 1.37 -0.20", "P -1.37 -1.37 -0.20"]}, "Bader_charges_and_volumes_in_r²SCAN": "N -1.32 e and 14.4 Å³", "elastic_dipole_eV": {"r²SCAN": [4.8, 4.8, 8.1, 0.0, 0.0, 3.9], "HSE06": [4.9, 4.9, 8.2, 0.0, 0.0, 3.7], "PBEsol": [4.4, 4.4, 7.6, 0.0, 0.0, 3.8]}, "relaxation_volume_Å3": {"r²SCAN": 10.8, "HSE06": 10.9, "PBEsol": 10.4}, "relaxation_volume_with_the_Fermi_level_at_the_conduction_band_Å3": {"r²SCAN": 13.9, "HSE06": 14.1, "PBEsol": 13.8}}, "hop": {"largest_moves_between_its_ends": "N by (-2.5, -0.5, 0.0) Å", "barrier_eV": {"r²SCAN": 1.91, "HSE06": 2.07, "PBEsol": 1.64}, "migration_dipole_eV": {"r²SCAN": [-0.8, -0.8, 2.6, 0.0, 0.0, 3.9], "HSE06": [-0.6, -0.6, 2.8, 0.0, 0.0, 3.7], "PBEsol": [-0.3, -0.3, 2.9, 0.0, 0.0, 3.8]}, "migration_volume_Å3": {"r²SCAN": 0.6, "HSE06": 1.0, "PBEsol": 1.5}, "slopes_of_the_barrier": {"meV_per_%_of_biaxial_strain": {"(0 0 1)": {"r²SCAN": 37, "HSE06": 35, "PBEsol": 32}, "(0 1 0), (1 0 0)": {"r²SCAN": -24, "HSE06": -27, "PBEsol": -29}}, "meV_per_%_of_strain_under_uniaxial_stress": {"[1 1 0]": {"r²SCAN": -21, "HSE06": -21, "PBEsol": -23}, "[1 -1 0]": {"r²SCAN": 58, "HSE06": 55, "PBEsol": 54}, "[1 0 -1], [0 1 1], [0 1 -1], [1 0 1]": {"r²SCAN": -12, "HSE06": -13, "PBEsol": -14}}}, "classical_rates_with_an_assumed_prefactor_of_1e13_per_s": {"at_400_°C": {"log10_of_hops_per_s": {"r²SCAN": -1.3, "HSE06": -2.5, "PBEsol": 0.7}, "factor_at_1_GPa_of_pressure": {"r²SCAN": 0.94, "HSE06": 0.89, "PBEsol": 0.86}, "range_of_the_methods_in_decades": 3.2}}}, "agreement_of_the_methods": "Each of the defect's volumes and slopes has 3 methods. Of the 10 that aren't close to zero, they agree on every sign, and their range is a median 11% of the largest size.", "series_in_r²SCAN": {"hydrostatic_pressure": {"volume_change_%": [-1.5, 0.0, 1.5], "pressure_GPa": [1.36, 0.0, -1.27], "lowest_form": {"mean_distance_from_N_to_its_1_nearest_P_Å": [1.672, 1.673, 1.674]}, "saddle": {"mean_distance_from_N_to_its_1_nearest_Ga_Å": [1.798, 1.8, 1.802]}, "barrier_eV": [1.917, 1.913, 1.907]}, "biaxial_strain_on_(0 0 1)_unless_another_is_named": {"strain_%": [-2.0, -1.0, 0.0, 1.0, 2.0], "stress_GPa": [-3.24, -1.56, 0.0, 1.46, 2.82], "volume_change_per_unit_strain": 1.15, "lowest_form": {"plane": ["(0 1 0)", "(0 1 0)", null, "(0 0 1)", "(0 0 1)"], "mean_distance_from_N_to_its_1_nearest_P_Å": [1.669, 1.672, 1.673, 1.676, 1.677]}, "saddle": {"plane": ["(0 0 1)", "(0 0 1)", null, "(0 1 0)", "(0 1 0)"], "mean_distance_from_N_to_its_1_nearest_Ga_Å": [1.801, 1.8, 1.8, 1.803, 1.806]}, "barrier_eV": [2.115, 2.001, 1.913, 1.94, 1.966]}, "uniaxial_stress_along_[1 1 0]_unless_another_is_named": {"strain_%": [-1.0, 0.0, 1.0], "stress_GPa": [-1.52, 0.0, 1.45], "volume_change_per_unit_strain": 0.56, "lowest_form": {"direction": ["[1 0 -1]", null, "[1 1 0]"], "mean_distance_from_N_to_its_1_nearest_P_Å": [1.673, 1.673, 1.672]}, "saddle": {"direction": ["[1 -1 0]", null, "[1 1 0]"], "mean_distance_from_N_to_its_1_nearest_Ga_Å": [1.8, 1.8, 1.8]}, "barrier_eV": [1.932, 1.913, 1.921]}}, "run_times": ["r²SCAN relaxation and search for lower states of the perfect supercell, in the DFT code (256 atoms): 223 s on 32 vCPUs (AMD EPYC).", "r²SCAN relaxation and search for lower states, in the DFT code (257 atoms): 426 s on 32 vCPUs (AMD EPYC).", "r²SCAN relaxations and searches for lower states under strain of the perfect supercell, in the DFT code, 6 runs (256 atoms): 277 to 584 s each on 32 vCPUs (AMD EPYC).", "r²SCAN relaxations and searches for lower states under strain, in the DFT code (257 atoms): 2,606 s on 32 vCPUs (Intel Xeon).", "r²SCAN saddle search and search for lower states, in the DFT code (257 atoms): 2,904 s on 32 vCPUs (Intel Xeon).", "r²SCAN saddle searches and searches for lower states under strain, in the DFT code (257 atoms): 3,417 s on 32 vCPUs (AMD EPYC).", "HSE06 relaxation and search for lower states of the perfect supercell, in the DFT code (256 atoms): 81 s on one H100.", "HSE06 relaxation and search for lower states, in the DFT code (257 atoms): 91 s on one H200.", "HSE06 saddle search and search for lower states, in the DFT code (257 atoms): 87 s on one H200.", "PBEsol relaxation and search for lower states of the perfect supercell, in the DFT code (256 atoms): 137 s on 32 vCPUs (AMD EPYC).", "PBEsol relaxation and search for lower states, in the DFT code (257 atoms): 225 s on 32 vCPUs (Intel Xeon).", "PBEsol saddle search and search for lower states, in the DFT code (257 atoms): 191 s on 32 vCPUs (Intel Xeon)."]}